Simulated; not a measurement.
{"formula": "GdSnO", "space_group": "P4/nmm", "property": "surface energy and work function", "of": {"face": "(1 0 0)", "termination": "half a plane of GdSnO, with GdSnO at 1.99 Å beneath it as cut"}, "method": {"name": "r²SCAN on a slab", "program": "dft", "known_error": "In our r²SCAN tests on four faces of Fe and Ni, work functions were 0.25 to 1.0 eV too low, and Fe's mean surface energy matched measurement; other magnets' are untested."}, "notes": ["The slab was started in the crystal's magnetic order, and no other was tried at the face.", "The surface stress is rough: in our test on one face of a metal, it went from 0.8 to 1.9 N/m with the mesh and the thickness.", "The moments are sizes, for each element's outermost atoms, however deep those lie. Each is within a sphere whose radius is about 0.4 of its atom's shortest bond, so a change in that bond at the face changes the value by that alone.", "The cut leaves half of one plane on each side, and a face that ends in a whole plane can have very different values.", "The cut breaks 12.7 Gd–Sn (3.60 Å), 6.3 Gd–Gd (3.57 Å), 6.3 Gd–O (2.27 Å) and 6.3 Sn–Sn (3.07 Å) bonds per nm², for the two new faces together.", "The slab is bare and stoichiometric. A learned potential (PET-OMat, with Tb for Gd) chose its cut and starting positions, from which r²SCAN relaxed it, with its middle held. A reconstruction may have been missed, and no other thickness was tried.", "The values leave out spin–orbit coupling.", "The remaining notes are on the crystal's structure and ground state.", "Without a U, r²SCAN can turn an insulating oxide or halide with moments into a metal.", "r²SCAN can choose the wrong magnetic order in a metal."], "caution": "Some of these results are doubtful; see the notes after them.", "structure": {"origin_choice": 2, "cell": {"a": 3.979, "c": 7.918}, "sites": [["Gd", "2c", 0.25, 0.25, 0.1391], ["Sn", "2c", 0.25, 0.25, 0.5768], ["O", "2a", 0.75, 0.25, 0]], "relaxed_in": "r²SCAN", "starting_structure": "a guess, made by putting other elements into another crystal's structure, and relaxing or resizing it with learned potentials", "slab": {"atoms": 36, "thickness_A": 11.9, "surface_cell": {"a": 3.98, "b": 15.84, "gamma": 90.0}}}, "values": {"surface_energy_J_per_m2": 0.94, "work_function_eV": 3.33, "tensile_surface_stress_averaged_over_directions_N_per_m": -0.3, "outer_atoms_move_out_from_slab_middle_A": {"O": -0.06, "Gd": -0.21, "Sn": -0.46}, "moment_within_spheres_of_topmost_atoms_μB": {"Gd": 6.81}, "their_moment_within_spheres_in_the_crystal_μB": {"Gd": 6.85}}, "ground_state": {"method": "r²SCAN", "program": "dft", "energy_above_hull_meV_per_atom": 0, "magnetic_order": "antiferromagnetic"}, "notes_on_the_results": {"notes": ["The final run, on a finer mesh than the relaxation's, leaves forces of up to 0.12 eV/Å, so the moves are rough.", "Another cut of this face gives 0.87 J/m²."]}, "run_times": {"this_property": ["The learned potential PET-OMat, first guess at the structure, which DFT may not use (6 atoms): 8 s on 4 vCPUs (AMD EPYC).", "The learned potential PET-OMat, screening and relaxations of candidate slabs, 3 runs (at most 96 atoms): from 34 s (1 face) to 3.4 min (12 faces) on 16 vCPUs (AMD EPYC), summing to 4.6 min.", "r²SCAN relaxation in a fixed cell, 4 runs (spin-polarised, cell with vacuum): from 33 s (12 atoms, 100 k-points, 5 steps) to 2.9 min (36 atoms, 30 k-points, 7 steps) on 16 vCPUs (AMD EPYC), summing to 5.9 min.", "r²SCAN single point, 8 runs (spin-polarised): from 20 s (6 atoms, 1,764 k-points) to 3.3 min (36 atoms, 56 k-points, cell with vacuum) on 16 vCPUs (AMD EPYC), summing to 8.7 min.", "Together these used 5.1 vCPU-hours.", "These runs were for 4 cuts of its faces together."]}}